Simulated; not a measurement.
{"formula": "C18H8BrCl2F3N4", "space_group": "P-1", "property": "relaxed structure and formation energy", "method": {"name": "r²SCAN+rVV10", "program": "dft", "known_error": "On molecular and organic crystals with hydrogen in our tests, none with a Hubbard U, it put 14 formation energies 0.1 eV per atom below their measured enthalpies, and made volumes 5% too small, on average. Its competing phases and elements may have used any of our builds. Put on one zero, their energies agreed within 0.13 meV per atom in nine of ten, but about one magnetic run in fifty ended in another state."}, "notes": ["The hull is built from a list of measured and predicted phases of these elements, in the same method. Most of those were relaxed by a learned potential and then loosely by DFT, which in a few left the potential's cell as it was.", "The formation energy leaves out zero-point energy, which matters with so much hydrogen.", "The cohesive energy is relative to free atoms, and not to free molecules.", "An organic compound can lie far above the hull and still keep, since its bonds change only over high barriers.", "The groups are judged by their atoms' distances, and leave out bonds to metals.", "A label such as C1 counts that element's sites, in the structure's order.", "Our list of phases has no other structure of this formula, so none was compared.", "In a crystal of molecules, the gap in r²SCAN+rVV10 was typically 35 to 45% narrower than by G₀W₀ in our tests."], "structure": {"cell": {"a": 9.549, "b": 9.395, "c": 11.426, "alpha": 69.67, "beta": 69.15, "gamma": 68.63}, "sites": [["C", "2i", 0.0036, 0.1939, 0.2516], ["C", "2i", 0.0732, 0.6478, 0.1632], ["C", "2i", 0.1033, 0.8868, 0.733], ["C", "2i", 0.1077, 0.1482, 0.3276], ["C", "2i", 0.1198, 0.7853, 0.1108], ["C", "2i", 0.1544, 0.5172, 0.1116], ["C", "2i", 0.1815, 0.2673, 0.279], ["C", "2i", 0.2515, 0.7895, 0.0077], ["C", "2i", 0.2791, 0.5291, 0.0015], ["C", "2i", 0.3102, 0.9328, 0.9649], ["C", "2i", 0.331, 0.6639, 0.9504], ["C", "2i", 0.3196, 0.2272, 0.4199], ["C", "2i", 0.3363, 0.7144, 0.4648], ["C", "2i", 0.3654, 0.6215, 0.5832], ["C", "2i", 0.4367, 0.251, 0.4583], ["C", "2i", 0.4204, 0.8213, 0.3826], ["C", "2i", 0.4663, 0.1613, 0.5781], ["C", "2i", 0.4798, 0.6387, 0.6204], ["H", "2i", 0.0561, 0.8846, 0.1533], ["H", "2i", 0.1258, 0.0444, 0.4056], ["H", "2i", 0.2549, 0.1449, 0.492], ["H", "2i", 0.3006, 0.5366, 0.6444], ["H", "2i", 0.4328, 0.67, 0.8691], ["H", "2i", 0.3992, 0.0786, 0.6404], ["H", "2i", 0.3981, 0.8891, 0.2896], ["H", "2i", 0.5076, 0.5646, 0.7101], ["N", "2i", 0.0096, 0.3305, 0.1612], ["N", "2i", 0.12, 0.371, 0.1785], ["N", "2i", 0.1895, 0.9573, 0.7149], ["N", "2i", 0.2921, 0.299, 0.3083], ["Br", "2i", 0.1806, 0.6906, 0.4123], ["Cl", "2i", 0.0812, 0.3656, 0.7013], ["Cl", "2i", 0.3701, 0.3713, 0.9322], ["F", "2i", 0.2002, 0.0675, 0.9353], ["F", "2i", 0.353, 0.9453, 0.0611], ["F", "2i", 0.4346, 0.9287, 0.8621]], "relaxed_in": "r²SCAN+rVV10", "before_relaxation": {"source": "a measured one from the Crystallography Open Database", "space_group": "P-1", "cell": {"a": 9.793, "b": 9.793, "c": 11.865, "alpha": 68.36, "beta": 68.36, "gamma": 69.17}, "sites": [["C", "2i", 0.0139, 0.1964, 0.2576], ["C", "2i", 0.0784, 0.6386, 0.1756], ["C", "2i", 0.0904, 0.8869, 0.7278], ["C", "2i", 0.1161, 0.1515, 0.3285], ["C", "2i", 0.1224, 0.7731, 0.1221], ["C", "2i", 0.153, 0.5177, 0.1247], ["C", "2i", 0.1821, 0.2692, 0.2844], ["C", "2i", 0.2418, 0.7861, 0.0169], ["C", "2i", 0.2694, 0.5355, 0.0131], ["C", "2i", 0.2984, 0.9269, 0.97], ["C", "2i", 0.3156, 0.6697, 0.9595], ["C", "2i", 0.3195, 0.2302, 0.4178], ["C", "2i", 0.3515, 0.7166, 0.4639], ["C", "2i", 0.3724, 0.6296, 0.5804], ["C", "2i", 0.4319, 0.2505, 0.4587], ["C", "2i", 0.4367, 0.8197, 0.3842], ["C", "2i", 0.4556, 0.1656, 0.5765], ["C", "2i", 0.4808, 0.6453, 0.6183], ["H", "2i", 0.071, 0.854, 0.1576], ["H", "2i", 0.135, 0.0619, 0.3915], ["H", "2i", 0.2625, 0.1617, 0.4732], ["H", "2i", 0.3138, 0.5614, 0.6325], ["H", "2i", 0.3949, 0.6811, 0.8862], ["H", "2i", 0.3971, 0.0975, 0.6294], ["H", "2i", 0.421, 0.8775, 0.3058], ["H", "2i", 0.4969, 0.5858, 0.6963], ["N", "2i", 0.014, 0.3311, 0.1735], ["N", "2i", 0.1221, 0.3721, 0.1908], ["N", "2i", 0.1691, 0.9582, 0.7109], ["N", "2i", 0.2941, 0.3008, 0.3103], ["Br", "2i", 0.2009, 0.6956, 0.4104], ["Cl", "2i", 0.0668, 0.3823, 0.6866], ["Cl", "2i", 0.3577, 0.3876, 0.9445], ["F", "2i", 0.1912, 0.0526, 0.9424], ["F", "2i", 0.3475, 0.9402, 0.0527], ["F", "2i", 0.4125, 0.9304, 0.8648]]}}, "values": {"formation_energy_eV_per_atom": -0.117, "energy_above_hull_meV_per_atom": 333, "cohesive_energy_eV_per_atom": 5.21, "band_gap_eV": 2.57, "gap_is_direct": true, "least_direct_gap_eV": 2.57, "density_g_per_cm3": 1.88, "volume_Å3_per_atom": 12.0, "magnetic_order": "none", "covalent_groups_of_non_metals_per_formula_unit": {"C18H8BrCl2F3N4": 1}, "dimensions_of_bonding": 0, "is_polar": false, "nearest_neighbours_Å": {"C–H": 1.08, "C–N": 1.16, "C–F": 1.34, "N–N": 1.34, "C–C": 1.38, "C–Cl": 1.72, "C–Br": 1.89}, "neighbours": {"C1 and C6": "1 N at 1.34 to 1.41 Å and 2 C at 1.39 to 1.41 Å", "C2 and C9": "2 C at 1.38 to 1.39 Å (121° apart) and 1 Cl at 1.72 Å", "C3": "1 N at 1.16 Å and 1 C at 1.41 Å (N–C–C 177°)", "C4, C5, C11, C14, C16, C17 and C18": "1 H at 1.08 Å and 2 C at 1.38 to 1.40 Å (C–C–C 104 to 121°)", "C7": "2 N at 1.37 and 1.38 Å and 1 C at 1.39 Å", "C8 and C15": "3 C at 1.39 to 1.50 Å", "C10": "3 F (2 at 1.34 and 1 at 1.36 Å) and 1 C at 1.50 Å", "C12": "1 H at 1.10 Å, 1 N at 1.29 Å and 1 C at 1.45 Å (N–C–C 122°)", "C13": "2 C at 1.39 Å (122° apart) and 1 Br at 1.89 Å", "H1, H2, H3, H4, H5, H6, H7 and H8": "1 C at 1.08 to 1.10 Å", "N1": "1 N at 1.34 Å and 1 C at 1.34 Å (N–N–C 103°)", "N2": "1 N at 1.34 Å and 2 C at 1.38 and 1.41 Å", "N3": "1 C at 1.16 Å", "N4": "2 C at 1.29 and 1.37 Å (118° apart)", "Br": "1 C at 1.89 Å", "Cl1 and Cl2": "1 C at 1.72 Å", "F1, F2 and F3": "1 C at 1.34 to 1.36 Å"}, "lowest_mixture_of_other_formulas": [{"formula": "C", "share_of_atoms": 0.479}, {"formula": "NH4Cl", "space_group": "P-43m", "share_of_atoms": 0.333, "formation_energy_eV_per_atom": -0.706, "structure_is_from": "the Materials Project"}, {"formula": "CF4", "space_group": "C2/c", "share_of_atoms": 0.104, "formation_energy_eV_per_atom": -2.036, "structure_is_from": "the Materials Project"}, {"formula": "N2", "space_group": "P4_2/mnm", "share_of_atoms": 0.056, "formation_energy_eV_per_atom": -0.047, "structure_is_from": "the Materials Project"}, {"formula": "Br2", "share_of_atoms": 0.028}], "energy_above_that_mixture_meV_per_atom": 333}, "measured": ["Measured at 298 K: a = 9.793 Å, b = 9.793 Å, c = 11.865 Å, α = 68.36°, β = 68.36° and γ = 69.17° (Li et al., Acta Crystallographica E, 2006; COD 2210397). The relaxed volume is 9.2% smaller. In the measured cell, the relaxed fractional coordinates put every atom but H within 0.24 Å of its measured place, and every H within 0.35 Å. A measured place of H is often rough, above all where it was found with X-rays, which hardly see H and put it too near the atom that it is bonded to. One C atom's nearest N in the measured crystal lies at 1.13 Å, and in the relaxed one those two lie 1.16 Å apart. Either the calculation or the measurement may be at fault, since published coordinates are often much less sure than the cell."], "notes_on_the_results": {"notes": ["DFT reaches this structure both by itself and after a learned potential has taken the relaxation's first steps. No distortion of lower symmetry was looked for, except any that an order of spins or orbitals brings, so the crystal may be unstable against one.", "Its volume ends 9% smaller than in the measured structure from which it began. The calculation leaves out thermal and zero-point expansion.", "The strongest bonds, judged by their lengths, form separate C₁₈H₈N₄BrCl₂F₃ groups, and the shortest contact between those is H–H at 2.15 Å. Between atoms other than H it is C–F at 3.01 Å.", "The formation energy is relative to graphite, H₂ molecules, N₂ molecules, solid Br₂, Cl₂ molecules and F₂ molecules.", "No moments survive from a start with parallel spins.", "The band gap is direct, at the zone-boundary point k = (0, 0, 0.5). Here k is in the reciprocal axes of the conventional cell."]}, "run_times": {"relaxation_and_ground_state": ["The learned potential PET-MAD, first guess at the structure, which DFT may not use (72 atoms): 53 s on 4 vCPUs (Intel Xeon).", "r²SCAN+rVV10 single point, 2 runs (72 atoms, 12 k-points, spin-polarised): 23 to 26 s each on 16 vCPUs (Intel Xeon).", "r²SCAN+rVV10 relaxation, 5 runs (72 atoms): from 15 s (12 k-points, 2 steps) to 82 s (48 k-points, 2 steps) on 16 vCPUs (Intel Xeon), summing to 4.0 min.", "r²SCAN+rVV10 single point with band energies, 2 runs (72 atoms, 12 k-points): 29 s (bands at 32 k-points) and 50 s (bands at 67 k-points) on 16 vCPUs (Intel Xeon).", "Together these used 1.7 vCPU-hours."]}}